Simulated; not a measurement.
{"formula": "RbKTe", "space_group": "Pnma", "property": "orbital make-up of the electronic states", "method": {"name": "r²SCAN+rVV10, with Löwdin's projections of the states", "program": "our DFT code", "known_error": "In our tests on 61 crystals, our DFT code and VASP agreed within 0.05 eV on a centre and 1 point on a share nine times in ten, but another choice of orbitals often changes a share by 10 to 60% of itself, and typically moves a centre by 0.1 eV, or by 0.3 for an early metal's d and 0.7 for a metal's p."}, "notes": ["Our DFT code projects the states on free atoms' orbitals, made orthogonal by Löwdin's method, and our own script averages over energy, so counts and shares are approximate.", "A shell's centre is the mean energy of the middle 80% of its filled states, over all its element's atoms, and its marks are the means around their 10% and 90% points. Its count includes its share of the bonds, so a formally empty shell has one too.", "Energies are from the valence-band top, and states are counted down to −17 eV. A shell may have gaps between its marks, so its centre is a mean and needn't be a level. Weight in a distant band can pull a mark far out, and the centre too.", "The shares of the highest filled and the lowest empty state are means over any states that are degenerate with them. Those within 0.3 eV can differ, since a flatter band nearby can outweigh that state.", "These states are calculated without spin–orbit coupling, which would split Rb 4p and Te 5p.", "The remaining notes are on the crystal's structure and ground state.", "The gap in r²SCAN+rVV10 is typically 20 to 30% too narrow, by our tests.", "With spin–orbit coupling a gap in r²SCAN+rVV10 is usually too narrow, so it needn't be nearer the real one than the gap without."], "caution": "Some of these results are doubtful; see the notes after them.", "structure": {"cell": {"a": 8.906, "b": 5.451, "c": 10.41}, "sites": [["Rb", "4c", 0.0238, 0.25, 0.1837], ["K", "4c", 0.1506, 0.25, 0.5736], ["Te", "4c", 0.2607, 0.25, 0.889]], "relaxed_in": "r²SCAN+rVV10", "starting_structure": "a calculated one from the Alexandria database"}, "values": {"filled_shells": {"Rb 4p": {"electrons_per_atom": 6.0, "centre_eV": -11.05, "lower_mark_eV": -11.1, "upper_mark_eV": -11.0}, "K 3p": {"electrons_per_atom": 6.0, "centre_eV": -13.55, "lower_mark_eV": -13.6, "upper_mark_eV": -13.5}, "Te 5s": {"electrons_per_atom": 1.8, "centre_eV": -8.82, "lower_mark_eV": -8.9, "upper_mark_eV": -8.8}, "Te 5p": {"electrons_per_atom": 5.4, "centre_eV": -0.41, "lower_mark_eV": -0.9, "upper_mark_eV": -0.1}}, "shares_within_0.3_eV_of_the_valence_band_top_percent": {"Te 5p": 96, "the rest": 4}, "shares_within_0.3_eV_of_the_conduction_band_bottom_percent": {"Te 5s": 22, "Te 5p": 5, "the rest": 74}, "shares_of_the_highest_filled_state_percent": {"Te 5p": 97, "the rest": 3}, "shares_of_the_lowest_empty_state_percent": {"Te 5s": 23, "the rest": 76}}, "ground_state": {"method": "r²SCAN+rVV10", "program": "our DFT code", "energy_above_hull_meV_per_atom": 0, "magnetic_order": "none"}, "notes_on_the_results": {"notes": ["The highest energy at which Rb 4p holds most of the states is −10.95 eV, and the next band begins 1.90 eV above that. The highest energy at which K 3p holds most of the states is −13.50 eV, and the next band begins 2.30 eV above that.", "The rest of the states lies in shells that aren't named, such as most elements' outer s, or in no orbital, as between the atoms. At the conduction-band bottom it is so large that the named shells are a poor description. Most metals' empty p shells aren't projected on, so their neighbours' counts and shares take in part of that weight."]}, "run_times": {"this_property": ["Our DFT code, r²SCAN+rVV10 single point with density of states (12 atoms, 45 k-points, 420-point k-mesh for the density of states): 38 s on 16 vCPUs (Intel Xeon)."]}}